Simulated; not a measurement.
{"property": "capture of carriers at a defect's level", "host": "wurtzite AlN", "formula": "AlN", "space_group": "P6_3mc", "defect": "C on a site of N next to Ca on a site of Al", "symbol": "C_N–Ca_Al", "level": "(+3/+2)", "method": "Every value is calculated by DFT, and not measured, in our plane-wave PAW DFT code. Each is under its method's name: the screened hybrid HSE06; DD-r²SCAN, which is r²SCAN with a share of 1/ε∞ = 0.236 of unscreened exact exchange; the middle-range hybrid HISS; or plain r²SCAN, whose gap is too narrow. The cell has 160 sites, on r²SCAN's lattice, with one mean-value k-point and smooth cutoffs centred on 480 eV (HSE06 and HISS) and 510 eV (DD-r²SCAN and r²SCAN). Each charge's start came from a search of many sites, shapes and spins in r²SCAN and HSE06, on an earlier build. HSE06 relaxed those starts. To find two states that a downhill path joins, one charge's structure is then given the other charge and relaxed. Each method relaxed both states at those spins, and followed each along the line through the minima, with closed shells kept unpolarised. Lower electronic states were searched for at both minima's structures, and not at the other points. The points take a looser SCF tolerance than the default, which moved a test's energy by under 0.2 meV. Where the carrier leaves its orbital on the defect, the difference of the two curves is extended as a straight line. Levels have Kumagai and Oba's correction (Phys. Rev. B 89, 195205), and count from that method's own band edges. The ions beyond the cell are added, as a second vibration that a point charge displaces, to the relaxation energies, Huang–Rhys factors, light, barriers and cross-sections. Cross-sections follow Alkauskas, Yan and Van de Walle (Phys. Rev. B 90, 075202), on each method's anharmonic curves. All take HSE06's electron–phonon coupling with the bands within 26 meV of the edge, uncorrected for the cell's charge, and a point charge's Sommerfeld factor at HSE06's harmonic mean mass. That analysis is by our own code. There is no spin–orbit coupling, dispersion term, vibrational entropy or narrowing of the gap by vibrations.", "lab_check": {"result": "This kind missed most of the marks that were set before it was compared with measurements. Only its levels passed. The figures are HSE06's, mostly for Si, Ge and GaN, and no gate oxide or silicon nitride was checked.", "levels": "Passed in HSE06 and DD-r²SCAN, and missed in the other two. 55 of 57 were found, and missed by 0.13 eV on average (10% of the gap), and by up to 0.67. DD-r²SCAN's missed by 0.13, HISS's by 0.18 and r²SCAN's by 0.28. Differences within a host missed by 0.14 eV, which is 90% of their mean size, though those over 0.2 eV had the right sign in 93% of pairs. The only three in oxides (Ga₂O₃ and ZnO) were all about 0.4 eV too shallow (34 to 71% of their depth). HSE06's gaps of GaN and AlN are 8% too narrow, and the other hybrids' 5 to 16% too wide. Oxides' gaps may be further off.", "relaxation_energies": "Missed. 20 were too large by 0.17 eV on average (53% of the measured mean), as an offset and not a factor, and the other hybrids' were larger still. In GaN about 0.07 eV of that comes from how the measured ones are defined. Changes within a host were good to 28%, and those over 0.1 eV had the right sign in 96% of pairs. Ten phonon energies were 37% too low, largely as they leave out the ions beyond the cell.", "light": "Missed. All 16 energies were too low, by 0.45 eV on average (17%; DD-r²SCAN's missed by 12% and HISS's by 11%) and by up to 1.3 in ZnO, though changes over 0.2 eV within a host all had the right sign. Ten widths in GaN were within 11% on average, but their order was unreliable.", "cross_sections": "Missed badly. 30 of 44 got a value. The 16 that release under three times their relaxation energy were off by a median factor of 10, and by up to 10⁵. The other 14 were off by a median factor of about 6,000, and by up to 10¹⁰ or more, nearly all too low, as were all 7 at attractive centres.", "barriers": "Missed. The cross-sections' own had a value for only 11, which missed by 0.02 eV on average, or as much as their size. Of the 16 classical barriers on the curves, 8 were under 0.1 eV, and the rest were 0.12 to 2.3 eV. So a high barrier or a small cross-section here doesn't show that the real capture is slow."}, "known_error": "A random sample, of 69 levels of 25 defects, was repeated in HSE06 in a cell about twice as large, at one k-point. In gaps over 2 eV the levels moved by 0.3% of the gap on average, the relaxation energies by 1.5% of their mean and the barriers by 5% of theirs. In narrower gaps those were 1.3%, 7% and 27%, the last mostly in a few cases. Cross-sections typically moved under twofold, but at worst by over 10⁵ (in Ge). By the later, fuller set of those repeats, about one in nine distances between the minima, and one in seven Huang–Rhys factors, moved by 10% or more. Searching 26 crossings in all coordinates changed their barriers by about 20% of their mean, and lowered 5 by over 0.1 eV. In a small cell, VASP's HSE06 repeated 172 sums of the two relaxation energies to 0.3% of their mean in the wider gaps, and to 0.5% in the narrower. In one more it ended in another electronic state, and was 55% higher. A barrier that rests on an extended curve is rough. Searching 61 defects again, with three times the random moves, found a lower state at 7 of their 183 stable charges (4%).", "definitions": "Q is the mass-weighted distance along the straight line from the higher charge's minimum (x = 0) to the lower's (x = 1). A charge's relaxation energy is its energy at the other's structure above its own minimum. Its phonon energy is from the cell's curvature along Q about that minimum, and its Huang–Rhys factor counts the phonons in its relaxation. A barrier on the curves is the least classical energy at which the two states meet, with the carrier at its band's edge. Tunnelling or a crossing off the line can make a real activation energy far lower, and a repulsive centre's field adds to it. Marcus's is (released − λ)²/4λ, for the mean relaxation energy λ, where the two are within twofold. A capture is inverted if it releases more than the final charge's relaxation energy. Light's energies are vertical ones, between the level and that band's edge. They're given where they lie in the gap and both charges keep the carrier on the defect, and don't show that it glows. A width is at half height, for a Gaussian. It takes one vibration along the line for all those in the cell, and so is narrower than they would give wherever soft and stiff ones both take part. A cross-section is for direct capture by many phonons alone, into one final structure, and is the coefficient over √(3kT/m), with the density-of-states mass. It leaves out capture through excited or hydrogen-like states, other vibrations, Auger capture and light, so a real one can be far larger. The carrier is taken to be in its band, though many oxides trap holes by themselves. A host's atom between the sites, with an empty site beside it, has sometimes just swung aside by about 1 Å, with its bonds whole. A small v is a vacancy.", "notes_with_values_in_HSE06_unless_they_name_another_method": ["Some of these results are doubtful; see the notes after them."], "band_gap_eV": {"HSE06": 5.59, "DD-r²SCAN": 6.65, "HISS": 6.62, "r²SCAN": 4.91}, "level_above_valence_band_eV": {"HSE06": 1.16, "DD-r²SCAN": 1.76, "HISS": 1.7, "r²SCAN": 0.67}, "distance_between_the_minima_u½Å": {"HSE06": 3.69, "DD-r²SCAN": 3.75, "HISS": 3.73, "r²SCAN": 3.63}, "longest_move_of_an_atom_Å": {"HSE06": 0.54, "DD-r²SCAN": 0.56, "HISS": 0.55, "r²SCAN": 0.53}, "part_of_each_relaxation_energy_from_ions_beyond_the_cell_eV": 0.2, "states": [{"charge": 3, "net_spin_μB": 1, "structure_in_HSE06": "One C lies 0.39 Å from a 4-fold site of N, with 1 N at 1.16 Å and 1 Al at 1.92 Å. One Ca lies 0.60 Å from a 4-fold site of Al, with 3 N at 2.14 to 2.32 Å and 1 C at 2.64 Å. A 4-fold site of N is empty, 3.45 Å from the C and 1.45 Å from the Ca. Those two atoms are 2.64 Å apart. Of the host's other atoms, these have drawn apart: Al–N from 1.89 to 3.08 Å.", "relaxation_energy_eV": {"HSE06": 1.19, "DD-r²SCAN": 1.26, "HISS": 1.31, "r²SCAN": 1.11}, "phonon_energy_meV": {"HSE06": 24, "DD-r²SCAN": 26, "HISS": 26, "r²SCAN": 24}, "Huang_Rhys_factor": {"HSE06": 42.0, "DD-r²SCAN": 43.0, "HISS": 44.0, "r²SCAN": 40.0}}, {"charge": 2, "net_spin_μB": 0, "structure_in_HSE06": "One C lies 0.46 Å from a 4-fold site of N, with 1 N at 1.16 Å, 1 Al at 1.91 Å and 1 Ca at 2.60 Å. One Ca lies 0.45 Å from a 4-fold site of Al, with 3 N at 2.14 to 2.34 Å and 1 C at 2.60 Å. A 4-fold site of N is empty, 3.53 Å from the C and 1.62 Å from the Ca. Those two atoms are 2.60 Å apart. Of the host's other atoms, these have drawn apart: Al–N from 1.89 to 3.07 Å.", "relaxation_energy_eV": {"HSE06": 1.36, "DD-r²SCAN": 1.4, "HISS": 1.44, "r²SCAN": 1.3}, "phonon_energy_meV": {"HSE06": 33, "DD-r²SCAN": 34, "HISS": 34, "r²SCAN": 33}, "Huang_Rhys_factor": {"HSE06": 37.0, "DD-r²SCAN": 37.0, "HISS": 38.0, "r²SCAN": 35.0}}], "electron_capture": {"reaction": "C_N–Ca_Al(+3) + e⁻ → C_N–Ca_Al(+2)", "centre": "attractive", "energy_released_eV": {"HSE06": 4.44, "DD-r²SCAN": 4.88, "HISS": 4.92, "r²SCAN": 4.24}, "barrier_on_the_curves_eV": {"HSE06": "over 2.5", "DD-r²SCAN": "over 2.5", "HISS": "over 2.5", "r²SCAN": "over 2.5"}, "Marcus's_barrier_eV": {"HSE06": 1.96, "DD-r²SCAN": 2.38, "HISS": 2.29, "r²SCAN": 1.91}, "emitted_light_eV": {"HSE06": 3.08, "DD-r²SCAN": 3.48, "HISS": 3.48, "r²SCAN": 2.94}, "its_width_at_0_K_eV": {"HSE06": 0.49, "DD-r²SCAN": 0.49, "HISS": 0.5, "r²SCAN": 0.48}, "absorbed_light_that_frees_the_carrier_eV": {"DD-r²SCAN": 6.14, "HISS": 6.23}, "doubts_on_the_cross_section": "In HSE06 the capture releases over three times its relaxation energy, where one vibration gives far too little, and other routes usually take over. An attractive centre often captures much faster through its hydrogen-like states.", "direct_multiphonon_cross_section_at_300_K_cm²": {"HSE06": "under 1e-24", "DD-r²SCAN": "under 1e-24", "HISS": "under 1e-24", "r²SCAN": "under 1e-24"}, "in_HSE06": {"coupling_eV_per_u½Å": 0.058, "coupling_taken_at": "C_N–Ca_Al(+2)", "Sommerfeld_factor_at_300_K": 33.0}}, "hole_capture": {"reaction": "C_N–Ca_Al(+2) + h⁺ → C_N–Ca_Al(+3)", "centre": "repulsive", "energy_released_eV": {"HSE06": 1.16, "DD-r²SCAN": 1.76, "HISS": 1.7, "r²SCAN": 0.67}, "barrier_on_the_curves_eV": {"HSE06": 0.0, "DD-r²SCAN": 0.07, "HISS": 0.04, "r²SCAN": 0.06}, "Marcus's_barrier_eV": {"HSE06": 0.0, "DD-r²SCAN": 0.04, "HISS": 0.02, "r²SCAN": 0.06}, "emitted_light_eV": {"DD-r²SCAN": 0.51, "HISS": 0.38}, "absorbed_light_that_frees_the_carrier_eV": {"HSE06": 2.52, "DD-r²SCAN": 3.17, "HISS": 3.13, "r²SCAN": 1.96}, "doubts_on_the_cross_section": "A point charge overstates the repulsion of so heavy or weakly screened a carrier.", "direct_multiphonon_cross_section_at_300_K_cm²": {"HSE06": 9.4e-21, "DD-r²SCAN": 1.8e-21, "HISS": 3.7e-21, "r²SCAN": 1.3e-21}, "its_range_among_the_hybrids_in_decades": 0.7, "in_HSE06": {"coupling_eV_per_u½Å": 0.0078, "coupling_taken_at": "C_N–Ca_Al(+3)", "Sommerfeld_factor_at_300_K": 4.3e-06, "coefficient_at_300_K_cm³_per_s": 8.7e-14, "cross_section_cm²": {"150 K": 2.6e-22, "450 K": 4.7e-20}, "its_activation_energy_near_300_K_eV": 0.11}}, "agreement_between_methods": {"the_level_lies": {"in the gap's lower half": "HSE06, DD-r²SCAN, HISS and r²SCAN"}, "the_lower_barrier_on_the_curves_is": {"the hole's": "HSE06, DD-r²SCAN, HISS and r²SCAN"}, "the_electron's_capture_is": {"inverted": "HSE06, DD-r²SCAN, HISS and r²SCAN"}, "the_hole's_capture_is": {"not inverted": "HSE06 and r²SCAN", "inverted": "DD-r²SCAN and HISS"}, "range_of_λ_among_the_hybrids_as_percent_of_its_mean": 8}, "atoms_in_HSE06": {"orbital_that_takes_the_carrier": "By Löwdin's projections at x = 0.4 and one k-point, which can make like atoms differ, it has 24% on Al2 (mostly p), 20% on Al3 (mostly p), 12% on Al5 (mostly p) and 8% on Ca1 (mostly s), and 3% on the half of the atoms that is furthest from the defect.", "bonds_and_near_distances_that_change_most_Å_from_+3_to_+2": ["Al5–N8 2.315 → 2.974", "N5–Ca1 3.031 → 3.158", "Al6–N8 1.991 → 1.904", "Al5–N7 1.835 → 1.896", "Al3–N4 1.841 → 1.892", "Al2–N6 1.853 → 1.898"], "columns": "atom | place at x = 0, in Å from the defect's middle | move to x = 1, in Å | moments at x = 0 and 1, in μB", "nearest_atoms": ["C1 | -1.98 0.19 -0.13 | -0.07 0.00 -0.03 | 0.01 0.00", "Ca1 | 0.51 -0.58 0.32 | -0.15 -0.03 0.09 | 0.19 0.00", "N1 | -1.11 0.80 -0.61 | -0.07 0.02 0.00 | 0.01 0.00", "Al1 | -3.51 -0.74 0.56 | -0.03 -0.02 0.01 | 0.00 0.00", "Al2 | 1.53 2.41 0.46 | 0.02 -0.16 -0.09 | 0.21 0.00", "N2 | -0.10 -2.54 -0.29 | -0.01 -0.03 -0.01 | 0.01 0.00", "Al3 | 3.32 -0.58 0.47 | -0.16 0.11 -0.11 | 0.17 0.00", "N3 | -0.09 -0.50 2.45 | -0.01 -0.01 0.09 | 0.00 0.00", "Al4 | -1.59 2.53 0.49 | 0.01 0.00 -0.01 | 0.00 0.00", "Al5 | 1.51 0.39 -2.74 | 0.04 0.03 0.53 | 0.06 0.00", "N4 | 3.00 -0.49 2.28 | -0.01 0.01 -0.04 | 0.03 0.00", "N5 | 2.97 -2.27 -0.19 | 0.00 0.00 0.00 | 0.01 0.00", "N6 | 1.47 2.18 2.30 | 0.00 -0.02 -0.03 | 0.04 0.00", "N7 | -0.05 -0.57 -2.75 | 0.05 0.03 0.05 | 0.01 0.00", "N8 | 1.49 0.39 -5.05 | 0.01 0.00 -0.12 | 0.00 0.00", "Al6 | 1.48 0.38 -7.04 | 0.00 0.00 -0.04 | 0.00 0.00"]}, "curves_in_HSE06": {"columns": "x | Q in u½Å | the cell's energy in eV above its own minimum, of C_N–Ca_Al(+3) | of C_N–Ca_Al(+2). Brackets mark a point that the curve leaves out, as one charge's electrons are changing their state there or before it, and a dash one that wasn't obtained.", "points": ["-1.08 | -4.00 | 2.705 | 5.211", "-0.90 | -3.32 | 1.493 | 3.850", "-0.69 | -2.53 | 0.697 | 2.848", "-0.40 | -1.47 | 0.184 | 1.985", "0.00 | 0.00 | 0.000 | 1.161", "0.20 | 0.74 | 0.036 | 0.812", "0.40 | 1.47 | 0.142 | 0.500", "0.60 | 2.21 | 0.325 | 0.243", "0.80 | 2.95 | 0.601 | 0.066", "1.00 | 3.69 | 0.989 | 0.000", "1.30 | 4.78 | 1.797 | 0.177", "1.54 | 5.67 | (2.557) | 0.628", "1.78 | 6.55 | – | 1.427", "2.02 | 7.44 | – | 2.631"]}, "host_crystal": {"primitive_cell_Å": ["3.1071 0.0000 0.0000", "-1.5536 2.6908 0.0000", "0.0000 0.0000 4.9789"], "supercell_matrix": [[-4, 0, 0], [1, -2, 2], [2, 5, 0]], "nearest_image_Å": 12.4, "means_over_directions_in_r²SCAN": {"optical_permittivity": 4.24, "static_permittivity": 8.23, "mean_longitudinal_optical_phonon_meV": 113}, "masses_of_one_band_and_valley_in_HSE06": {"electron": {"density_of_states": 0.3, "harmonic_mean": 0.3}, "hole": {"density_of_states": 1.6, "harmonic_mean": 0.64}}}, "notes_on_the_results": {"notes_with_values_in_HSE06_unless_they_name_another_method": ["C_N–Ca_Al(+3) is never the lowest charge (a negative U), by at least 0.17 eV: +4 and 0 are equal at 0.97 eV from the valence band's edge.", "This C_N–Ca_Al(+2) lies 0.09 eV above the lowest that was found at that charge, and so is metastable. The level between the two charges' lowest states is at 1.06 eV from the valence band's edge.", "C_N–Ca_Al(+2) is never the lowest charge (a negative U), by at least 0.26 eV: +4 and 0 are equal at 0.97 eV from the valence band's edge."]}, "run_times": ["HSE06 relaxation and search for lower electronic states in our DFT code, 4 runs (160 atoms): 17 to 24 s each on one H100.", "HSE06 in our DFT code: both charges' relaxations, the points of both curves, and the searches for lower electronic states (160 atoms): 163 s on one H100.", "HSE06 relaxation of the perfect supercell, and band edges in the primitive cell, in our DFT code (160 atoms): 16 s on one H200.", "HSE06 electron–phonon couplings with the band edges in our DFT code (160 atoms): 78 s on one H100.", "DD-r²SCAN in our DFT code: both charges' relaxations, the points of both curves, and the searches for lower electronic states (160 atoms): 185 s on one H100.", "DD-r²SCAN relaxation of the perfect supercell, and band edges in the primitive cell, in our DFT code (160 atoms): 17 s on one H200.", "HISS in our DFT code: both charges' relaxations, the points of both curves, and the searches for lower electronic states (160 atoms): 238 s on one H100.", "HISS relaxation of the perfect supercell, and band edges in the primitive cell, in our DFT code (160 atoms): 34 s on one H200.", "r²SCAN in our DFT code: both charges' relaxations, the points of both curves, and the searches for lower electronic states (160 atoms): 455 s on 32 vCPUs (Intel Xeon 6975P-C).", "r²SCAN relaxation of the perfect supercell, and band edges in the primitive cell, in our DFT code (160 atoms): 12 s on one H200."]}